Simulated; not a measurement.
{"formula": "La8RuCu2", "space_group": "C2/m", "property": "optical response and colour of a metal", "method": {"name": "r²SCAN", "program": "dft", "known_error": "In our tests on 21 metals, its reflectance near 633 nm missed the measured one by 4 percentage points in the median, but by 19 to 28 in copper, TiN and AuAl₂, and in an earlier test by 38 in VN."}, "notes": ["The spectrum is that of independent particles, without local fields or spin–orbit coupling. The free electrons' damping isn't calculated, but taken as 0.1 eV. The transitions between bands are smeared by 0.1 eV, and their lifetimes, which would smooth peaks and dips, are left out.", "A reflectance is a flat surface's at normal incidence, and the colour is that of its mirror reflection in daylight. They and ε are means over polarisations. The film is free-standing and has that mean ε, and the sunlight is AM1.5G. The sphere is far smaller than the wavelength, and a value for a range is a mean over photon energy.", "r²SCAN misplaces the f levels of La, so the transitions from or to them are unreliable.", "The lowest plasmon is taken as the first energy at which ε₁ rises through zero with an ε₂ under 2, or under 5 if that zero is sharp. The strongest peak of energy loss can lie far higher. Over 8 eV ε₁ often grazes zero, so the plasmon can be many eV wide, and another zero could have counted. Its energy hasn't been tested against measurement."], "values": {"unscreened_plasma_energy_of_free_electrons_eV": 2.46, "least_unscreened_plasma_energy_over_polarisations_eV": 1.95, "polarisation_of_plasmon_and_onset": "in the direction in which the crystal conducts best", "lowest_plasmon_eV": 10.49, "interband_onset_eV": null, "reflectance_percent": {"450 nm": 59, "550 nm": 63, "633 nm": 64, "650 nm": 64}, "permittivity_at_633_nm": {"ε1": -8.7, "ε2": 23}, "interband_ε2": {"0.5 eV": 96, "0.75 eV": 65, "1 eV": 52, "1.25 eV": 42, "1.5 eV": 32, "2 eV": 22, "3 eV": 11, "5 eV": 5.2}, "plasmonic_quality_−ε1/ε2_at_633_nm": 0.38, "colour_CIELAB": {"L*": 83, "a*": -1, "b*": 4, "C*": 4}, "sunlight_absorbed_by_an_opaque_piece_percent": 35, "daylight_through_a_10_nm_film_percent": 22, "width_of_hyperbolic_range_eV": 0.0, "absorption_of_a_small_sphere_in_water_um2_per_um3": {"400 to 700 nm": 17, "700 to 1350 nm": 4.0}, "mean_interband_ε2_from_800_to_2500_nm": 54}, "structure": {"cell": {"a": 17.852, "b": 4.974, "c": 7.376, "beta": 92.55}, "sites": [["La", "4i", 0.0911, 0, 0.4626], ["La", "4i", 0.1516, 0, 0.982], ["La", "4i", 0.2876, 0, 0.6633], ["La", "4i", 0.4806, 0, 0.2234], ["Ru", "2a", 0, 0, 0], ["Cu", "4i", 0.3085, 0, 0.2675]], "relaxed_in": "r²SCAN", "starting_structure": "a calculated one from the Alexandria database"}, "ground_state": {"method": "r²SCAN", "program": "dft", "energy_above_hull_meV_per_atom": 66, "magnetic_order": "none"}, "notes_on_the_results": {"notes": ["The free electrons' plasma energy is 2.46 eV (2.8 along b, 2.6 at 22° from c and 2.0 at 25° from a). The plasmon is given for light polarised in the direction in which the crystal conducts best. With the transitions between bands, the lowest plasmon lies at 10.49 eV, where that polarisation's ε₁ rises through zero and ε₂, with the free electrons' part, is 0.68.", "For light polarised in the direction in which the crystal conducts best, the ε₂ of the transitions between bands is already over 1 at 0.3 eV, the lowest energy that is looked at, so no onset is given. A clear window, in which it stays under 1 just above the plasmon, is looked for only where the plasmon lies under 5 eV.", "At 633 nm, depending on the polarisation, the reflectance runs from 62 to 66%, a contrast of 4 points.", "The absorption of a small sphere of it in water has no strong, clear peak between 0.5 and 5 eV, but rises to 102 μm² per μm³ by 5 eV. The sphere's plasmon needs ε₁ near −3.5 and a small ε₂.", "From 0.3 eV, the lowest energy that is looked at, to 0.79 eV, ε₁ is negative for one polarisation and positive for another. But to count as hyperbolic it has to be larger in size than ε₂ in both, and no such range is 0.05 eV wide. Within that stretch it comes nearest at 0.30 eV, where ε is −40 + 182i at 11° from c and 19 + 167i at 14° from a."]}, "run_times": {"this_property": ["r²SCAN single point with independent-particle optics (11 atoms, 200 k-points, 100-point k-mesh for the optics, 263 bands, k·p interpolation between the k-points): 59 s on 16 vCPUs (AMD EPYC)."]}}